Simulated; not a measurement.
{"formula": "ScMg2ZrCu2Au2", "space_group": "P-4m2", "property": "optical response and colour of a metal", "method": {"name": "r²SCAN", "program": "dft", "known_error": "In our tests on 21 metals, its reflectance near 633 nm missed the measured one by 4 percentage points in the median, but by 19 to 28 in copper, TiN and AuAl₂, and in an earlier test by 38 in VN."}, "notes": ["The spectrum is that of independent particles, without local fields or spin–orbit coupling. The free electrons' damping isn't calculated, but taken as 0.1 eV. The transitions between bands are smeared by 0.1 eV, and their lifetimes, which would smooth peaks and dips, are left out.", "A reflectance is a flat surface's at normal incidence, and the colour is that of its mirror reflection in daylight. They and ε are means over polarisations. The film is free-standing and has that mean ε, and the sunlight is AM1.5G. The sphere is far smaller than the wavelength, and a value for a range is a mean over photon energy.", "r²SCAN puts the filled d bands of Cu and Au too high, so any transitions from them begin too low, in a true metal by some tenths of an eV.", "The lowest plasmon is taken as the first energy at which ε₁ rises through zero with an ε₂ under 2, or under 5 if that zero is sharp. The strongest peak of energy loss can lie far higher. Over 8 eV ε₁ often grazes zero, so the plasmon can be many eV wide, and another zero could have counted. Its energy hasn't been tested against measurement."], "values": {"unscreened_plasma_energy_of_free_electrons_eV": 4.75, "least_unscreened_plasma_energy_over_polarisations_eV": 4.68, "polarisation_of_plasmon_and_onset": "none, as they are those of the mean ε", "lowest_plasmon_eV": 13.0, "interband_onset_eV": null, "reflectance_percent": {"450 nm": 39, "550 nm": 48, "633 nm": 48, "650 nm": 49}, "permittivity_at_633_nm": {"ε1": -2.1, "ε2": 11}, "interband_ε2": {"0.5 eV": 72, "0.75 eV": 47, "1 eV": 27, "1.25 eV": 20, "1.5 eV": 14, "2 eV": 11, "3 eV": 8.6, "5 eV": 8.8}, "plasmonic_quality_−ε1/ε2_at_633_nm": 0.2, "colour_CIELAB": {"L*": 74, "a*": -2, "b*": 8, "C*": 9}, "sunlight_absorbed_by_an_opaque_piece_percent": 40, "daylight_through_a_10_nm_film_percent": 38, "width_of_hyperbolic_range_eV": 0.0, "absorption_of_a_small_sphere_in_water_um2_per_um3": {"400 to 700 nm": 25, "700 to 1350 nm": 6.8}, "mean_interband_ε2_from_800_to_2500_nm": 34}, "structure": {"cell": {"a": 4.619, "c": 6.508}, "sites": [["Sc", "1a", 0, 0, 0], ["Mg", "1b", 0.5, 0.5, 0], ["Mg", "1d", 0, 0, 0.5], ["Zr", "1c", 0.5, 0.5, 0.5], ["Cu", "2g", 0, 0.5, 0.2557], ["Au", "2g", 0, 0.5, 0.7487]], "relaxed_in": "r²SCAN", "starting_structure": "a calculated one from the Open Quantum Materials Database"}, "ground_state": {"method": "r²SCAN", "program": "dft", "energy_above_hull_meV_per_atom": 29, "magnetic_order": "none"}, "notes_on_the_results": {"notes": ["The free electrons' plasma energy is 4.75 eV (4.7 across c and 4.9 along c). The mean ε₁ first rises through zero at 2.71 eV, but with an ε₂ of 8.7 that is too damped to count as a plasmon. The lowest zero that is sharp, or has little loss, is the plasmon at 13.00 eV.", "Up to 8 eV, the mean ε₂ of the transitions between bands has a local peak of 12 at 4.1 eV. It is already over 1 at 0.3 eV, the lowest energy that is looked at, so no onset is given. A clear window, in which it stays under 1 just above the plasmon, is looked for only where the plasmon lies under 5 eV.", "At 633 nm, depending on the polarisation, it reflects 49% across c and 46% along c, a contrast of 3 points.", "Between 0.5 and 5 eV, a small sphere of it in water absorbs with its most prominent peak at 3.39 eV, where its cross-section for each volume is 35 μm² per μm³ and ε is 0.79 + 7.5i for the polarisation that absorbs most. By 5 eV that cross-section has risen further, to 53. The sphere's plasmon needs ε₁ near −3.5 and a small ε₂.", "From 4.67 eV to 4.87 eV, ε₁ is negative for one polarisation and positive for another, and that is the widest of several such stretches. But to count as hyperbolic it has to be larger in size than ε₂ in both, and no such range is 0.05 eV wide. Within that stretch it comes nearest at 4.78 eV, where ε is −0.15 + 8.5i across c and 0.16 + 8.6i along c."]}, "run_times": {"this_property": ["r²SCAN single point with independent-particle optics (8 atoms, 490 k-points, 245-point k-mesh for the optics, 114 bands, k·p interpolation between the k-points): 61 s on 4 vCPUs (AMD EPYC)."]}}